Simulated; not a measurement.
{"formula": "ZnGa2S4", "space_group": "I-4", "property": "relaxed structure and ground state", "method": {"name": "PBEsol", "program": "VASP 6.6.1", "in_general": "The crystal is relaxed with density functional theory in VASP, a plane-wave PAW code, using PBEsol, a GGA functional, with spin. DFT starts from a learned potential's guess (PET-MAD or PET-OMat) where that lies near the starting structure, and from the starting structure too where the guess goes far. A few collinear magnetic orders are tried wherever a moment survives, and the relaxation keeps the starting symmetry unless such an order lowers it. All this is at 0 K, for perfectly ordered crystals, without zero-point energy, spin–orbit coupling, a Hubbard U or long-range dispersion forces. VASP gives the energies, forces and stresses, and our own optimiser moves the atoms and the cell, with the stress corrected for the finite cutoff."}, "structure": {"cell": {"a": 5.261, "c": 10.334}, "sites": [["Zn", "2a", 0, 0, 0], ["Ga", "2b", 0, 0, 0.5], ["Ga", "2c", 0, 0.5, 0.25], ["S", "8g", 0.2368, 0.2566, 0.632]], "relaxed_in": "PBEsol", "starting_structure": "a calculated one from the Materials Project", "before_relaxation": {"space_group": "I-4", "cell": {"a": 5.309, "c": 10.415}, "sites": [["Zn", "2a", 0, 0, 0], ["Ga", "2b", 0, 0, 0.5], ["Ga", "2c", 0, 0.5, 0.25], ["S", "8g", 0.2409, 0.2506, 0.6301]]}}, "values": {"volume_Å3_per_atom": 20.43, "density_g_per_cm3": 3.87, "formation_energy_eV_per_atom": -0.747, "band_gap_eV": 2.33, "least_direct_gap_eV": 2.33, "magnetic_order": "none"}, "notes_on_the_results": {"notes": ["Relaxed ZnGa₂S₄: space group I-4, 7 atoms in the primitive cell, 20.43 Å³ per atom, 3.87 g/cm³", "Neighbours: Zn has 4 S at 2.33 Å [ZnS₄ tetrahedron]. Ga1 has 4 S at 2.29 Å [GaS₄ tetrahedron]. Ga2 has 4 S at 2.29 Å [GaS₄ tetrahedron, angles 107 to 116°]. S has 2 Ga at 2.29 Å and 1 Zn at 2.33 Å. The shortest Zn–Ga distance is 3.69 Å and Ga–Ga 3.69 Å.", "Formation energy: −0.747 eV per atom, from hcp Zn (space group P6_3/mmc), α-Ga (space group Cmce) and orthorhombic S₈ (space group Fddd).", "Magnetism: no moments survive from a start with parallel spins.", "Band gap (PBEsol): 2.33 eV, direct, at Γ."]}, "run_times": {"this_calculation": ["VASP, PBEsol single point, 2 runs (7 atoms): 15 s (128 k-points) and 16 s (32 k-points, spin-polarised, light settings) on 16 vCPUs.", "The learned potential PET-OMat, finite-difference Hessian to precondition DFT's relaxation (7 atoms): 8 s on 4 vCPUs (AMD EPYC).", "VASP, PBEsol relaxation (7 atoms, 32 k-points, 3 steps): 29 s on 16 vCPUs (AMD EPYC).", "VASP, PBEsol single point with band energies (7 atoms, 75 k-points, bands at 108 k-points): 49 s on 16 vCPUs (AMD EPYC).", "Together these used 30 vCPU-minutes."]}}